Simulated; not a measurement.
{"formula": "La5Ni2Te", "space_group": "I4/mcm", "property": "plasma frequency and Fermi velocity", "method": {"name": "r²SCAN", "program": "The DFT code and BoltzTraP2 26.3.1", "known_error": "In our tests on 28 metals, its plasma frequencies missed the measured ones by 13% in the median and were mostly too high, most of all in the magnets Fe and FeSn, at 1.7 and 2.6 times the measured."}, "notes": ["BoltzTraP2 interpolated the bands from 2326 irreducible k-points. The sums over the Fermi surface are at 300 K, without spin–orbit coupling. The plasma frequency is Drude's, unscreened. All electrons are taken to have one mean free path λ, which isn't calculated. Correlations that make electrons heavier are left out."], "caution": "The crystal's structure or ground state is in some doubt; see the notes after the results.", "structure": {"cell": {"a": 8.121, "c": 13.766}, "sites": [["La", "4c", 0, 0, 0], ["La", "16l", 0.147, 0.647, 0.1343], ["Ni", "8h", 0.3365, 0.8365, 0], ["Te", "4a", 0, 0, 0.25]], "relaxed_in": "r²SCAN", "starting_structure": "a calculated one from the Alexandria database"}, "values": {"plasma_frequency_eV": 2.1, "rms_fermi_velocity_1e5_m_per_s": 2.35, "resistivity_times_mean_free_path_1e-16_ohm_m2": 28.5, "lowest_plasma_frequency_eV": 2.03, "highest_plasma_frequency_eV": 2.14, "resistivity_times_mean_free_path_along_best_axis_1e-16_ohm_m2": 27.6, "resistivity_times_mean_free_path_along_worst_axis_1e-16_ohm_m2": 28.9}, "ground_state": {"method": "r²SCAN", "program": "dft", "energy_above_hull_meV_per_atom": 57, "magnetic_order": "none", "kind_of_order_is_decided_in_this_method": false}, "notes_on_the_results": {"notes": ["The plasma frequency is 2.14 eV in the ab plane and 2.03 along c, with a root mean square of 2.10. On their own k-mesh, these sums have 0.87 states per eV and atom at the Fermi level.", "The resistivity times λ is 28.9 × 10⁻¹⁶ Ω m² in the ab plane and 27.6 along c, with a harmonic mean of 28.5.", "The remaining notes are on the crystal's structure and ground state.", "The magnetic order is undecided, since the lowest states are too close to rank with confidence."]}, "run_times": {"this_property": ["r²SCAN single point with band energies, 13 runs (16 atoms, 5×5×5 k-mesh): from 20 s (bands at 59 k-points) to 4.0 min (bands at 776 k-points) on 16 vCPUs, summing to 17 min.", "BoltzTraP2, band interpolation and Boltzmann transport, 6 runs (16 atoms, 13 bands): from 3 s (148 irreducible k-points) to 73 s (2,326 irreducible k-points) on 4 vCPUs (AMD EPYC), summing to 1.7 min.", "Together these used 4.6 vCPU-hours."]}}